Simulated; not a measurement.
{"formula": "Li2SrCrN3", "space_group": "Pbca", "property": "electric field gradients and quadrupole couplings", "method": {"name": "r²SCAN", "program": "dft", "known_error": "In our tests on 74 crystals, 83 quadrupole couplings of various elements lay typically 10% from the measured ones, and within 25% four times in five, though small ones can be far off."}, "notes": ["The gradients are for atoms at rest. Vzz is the tensor's principal value of largest size. A coupling is the size of eQVzz/h, for the isotope's tabulated quadrupole moment Q (Stone, IAEA, INDC(NDS)-0833, 2021). A site's number counts its element's sites in the structure's order.", "The remaining notes are on the crystal's structure and ground state.", "The gap in r²SCAN is typically 20 to 30% too narrow, by our tests."], "caution": "Some of these results are doubtful; see the notes after them.", "structure": {"cell": {"a": 7.322, "b": 10.484, "c": 9.086}, "sites": [["Li", "8c", 0.0953, 0.2204, 0.1155], ["Li", "8c", 0.2095, 0.1843, 0.3779], ["Sr", "8c", 0.0833, 0.5827, 0.6904], ["Cr", "8c", 0.1043, 0.5823, 0.0479], ["N", "8c", 0.0723, 0.6548, 0.2165], ["N", "8c", 0.1029, 0.0956, 0.5672], ["N", "8c", 0.2098, 0.1274, 0.9511]], "relaxed_in": "r²SCAN", "starting_structure": "a measured one from the Crystallography Open Database"}, "values": {"sites": {"Li1": {"Vzz_1e21_V_per_m2": 0.31, "asymmetry": 0.31, "isotope": "7Li", "quadrupole_coupling_size_MHz": 0.305, "highest_NQR_line_MHz": 0.155}, "Li2": {"Vzz_1e21_V_per_m2": 0.151, "asymmetry": 0.87, "isotope": "7Li", "quadrupole_coupling_size_MHz": 0.146, "highest_NQR_line_MHz": 0.082}, "Sr": {"Vzz_1e21_V_per_m2": -7.35, "asymmetry": 0.22, "isotope": "87Sr", "quadrupole_coupling_size_MHz": 54.2, "highest_NQR_line_MHz": 8.99}, "Cr": {"Vzz_1e21_V_per_m2": -3.67, "asymmetry": 0.59, "isotope": "53Cr", "quadrupole_coupling_size_MHz": 13.3, "highest_NQR_line_MHz": 7.02}, "N1": {"Vzz_1e21_V_per_m2": 2.54, "asymmetry": 0.88, "Vzz_axis": "at 87° to its shortest bond (to Cr)", "isotope": "14N", "quadrupole_coupling_size_MHz": 1.25, "highest_NQR_line_MHz": 1.21}, "N2": {"Vzz_1e21_V_per_m2": 2.19, "asymmetry": 0.16, "Vzz_axis": "at 50° to its shortest bond (to Cr)", "isotope": "14N", "quadrupole_coupling_size_MHz": 1.08, "highest_NQR_line_MHz": 0.857}, "N3": {"Vzz_1e21_V_per_m2": 3.05, "asymmetry": 0.49, "Vzz_axis": "at 90° to its shortest bond (to Cr)", "isotope": "14N", "quadrupole_coupling_size_MHz": 1.51, "highest_NQR_line_MHz": 1.31}}}, "ground_state": {"method": "r²SCAN", "program": "dft", "energy_above_hull_meV_per_atom": 0, "magnetic_order": "none"}, "notes_on_the_results": {"notes": ["By Löwdin's projections, N1's p orbital along the axis of Vzz holds 1.37 electrons, and the two across it 1.46 each on average; N2's p orbital along the axis of Vzz holds 1.34 electrons, and the two across it 1.46 each on average; N3's p orbital along the axis of Vzz holds 1.35 electrons, and the two across it 1.43 each on average. These counts move charge from anions to cations, so they compare only between sites with like neighbours, and to about 0.03 electron. In our tests an imbalance of under 0.2 electron followed the gradient poorly.", "Where the asymmetry is near 1, Vzz's sign and axis say little."]}, "run_times": {"this_property": ["r²SCAN single point with electric field gradients (56 atoms, 60 k-points): 18 s on 16 vCPUs (AMD EPYC).", "r²SCAN single point (56 atoms, 60 k-points): 38 s on 16 vCPUs (AMD EPYC).", "Together these used 15 vCPU-minutes."]}}